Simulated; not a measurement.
{"step": "Al(N(CH3)2)(C2H5)* → Al(C2H5)* + N(CH3)2*", "face": "Al₃Sc(111)", "about": "Part of a network of reactions for the thermal atomic layer deposition of Al3Sc on itself. The slab was cut from the crystal at rev-vdW-DF2's lattice (a = 4.094 Å), and is 7.3 Å thick, with its lowest 50% of atoms held and Al and Sc outermost. In rev-vdW-DF2 it had the lowest surface energy of 9 endings of 5 low-index faces that aren't polar, each in its smallest cell, at chemical potentials midway between those of the film's equilibria with its two neighbouring solids. In rev-vdW-DF2's tests of this slab with Cl, CO and an adatom, a finer k-mesh than the energies' moved an energy of adsorption by up to 0.03 eV (2.3%), a wider cell (where the site was the same) by 0.04 eV (2.8%), and more held layers by 0.11 eV (7.6%), where the percentages are of those energies' mean size.", "method": "Plane-wave PAW DFT in our DFT code. rev-vdW-DF2 made the structures and vibrations, from starts that learned potentials proposed, and r²SCAN+rVV10, optB88-vdW and RPBE are single points on those structures. optB88-vdW is close kin to rev-vdW-DF2, so their agreement shows little, and RPBE has no dispersion, so it binds large fragments too weakly. A star marks what is adsorbed. Each fragment is alone in its cell on a clean face, where a film that grows is crowded and rough. Energies are electronic, with no zero-point energy unless they say so. The slab is Al48Sc16, with its lowest 32 atoms held, in a cell of 1.16 nm² by 25 Å, with a dipole correction. Its k-mesh is 2×2 shifted for structures and 3×3 shifted for energies, which are extrapolated from a Gaussian smearing of 0.2 eV. Each energy had a search for lower electronic states. rev-vdW-DF2's also tested for a magnet, and the other methods have spin only where it found one. Wavenumbers are with the slab held still, so by the reduced mass the stretch of a bond to one of its atoms is too low, by up to about half where that atom is much the lighter. Reactants and products are each at their lowest found, and apart, from runs that aren't among those timed here. Atoms count as bonded within 1.22 times the sum of their covalent radii plus 0.1 Å, and hollows of different stacking aren't told apart.", "search": "The learned potential PET-MAD began 18 scans and 40 guesses with the bonds half made, and refined the lowest, which it also tried at 24 other places. Another learned potential climbed from 32 copies of the lowest tops. DFT tried 4 of the lowest paths, and a lower one may exist. Moves between sites and conformers are taken to be faster than the step. One calculator jumped between all these structures, which is the likely cause of any warning on its trajectory's energy.", "known_errors": ["Against 15 barriers of small molecules on Ru, Rh, Ir and NiAl, derived from measurements (three are those of functionals that match molecular beams, one of them RPBE), the mean absolute error was 0.41 eV (46% of the mean size) in rev-vdW-DF2, 0.50 (55%) in r²SCAN+rVV10, 0.35 (39%) in optB88-vdW and 0.16 (18%) in RPBE. On average rev-vdW-DF2 put the 7 from the gas 0.56 eV (77%) too low, the 5 splittings on the surface 0.29 eV (31%) too low and the 3 recombinations 0.28 eV (22%) too high. In rev-vdW-DF2, 29 differences between them of over 0.2 eV (0.87 on average) were 58% off, and 86% had the right sign. So rev-vdW-DF2 missed our pass mark (0.2 eV and 25%, with differences under 50% off and 85% right in sign). RPBE met it. Trends between faces are barely tested. No measured case had a halogen, a precursor or a large ligand, or was on Mo or a silicide.", "In all 26 whole reactions that were checked against tabulated enthalpies (of metal halides, carbonyls and RuO₄), all four methods put the way from the gaseous precursor to the film too far uphill, by a mean 1.6 to 1.9 eV a molecule (47% to 57% of the mean size). Their spread doesn't show this error, and how it's shared among the steps is unknown.", "A random 162 steps were searched again on PET-MAD alone, about three times as hard and from another seed. In rev-vdW-DF2 its top was over 0.1 eV lower (about 14% of a typical barrier) in 24, and that much higher in 11. Only 10 of the lower ones were converged saddles that lead to the products, and those were at most 0.5 eV lower.", "As a test of the program alone, VASP made r²SCAN+rVV10 single points on the same structures for 1099 steps of smaller fragments without spin. Its barriers differed from our DFT code's by a mean 0.004 eV (0.6% of their mean size), and by at most 0.03."], "outcome": "The top is a saddle that was converged on DFT's forces, with a negative curvature along its mode. DFT relaxations from its two sides gave the structures before and after it. Those could stop at 0.05 eV/Å, so either may be a shelf and no true minimum.", "top_above_the_reactants_eV": {"rev-vdW-DF2": 0.72, "r²SCAN+rVV10": 0.75, "optB88-vdW": 0.72, "RPBE": 0.56, "range": "0.19 eV, 28% of their mean size (0.03 eV without RPBE)"}, "reaction_energy_eV": {"rev-vdW-DF2": 0.38, "r²SCAN+rVV10": 0.32, "optB88-vdW": 0.4, "RPBE": 0.3, "range": "0.10 eV, 29% of their mean size (0.08 eV without RPBE)", "signs": "agree"}, "rates": {"about": "By transition-state theory, at kT/h over the highest in free energy of the top and the two sides, with no tunnelling, diffusion or count of equivalent paths. Where two fragments meet, a constant is per site, and is to be multiplied by both coverages. The adsorbate's atoms vibrate harmonically on a rigid slab, with imaginary modes and those under 50 cm⁻¹ raised to that, which understates the entropy of what is loosely bound.", "°C": [200, 300, 400], "forward": {"rev-vdW-DF2_zero_point_change_to_the_top_eV": -0.05, "rev-vdW-DF2_prefactor_over_the_top_at_300_°C_per_s": "2.0e+13", "log10_rate_constant_per_s": {"rev-vdW-DF2": [6.1, 7.4, 8.3], "r²SCAN+rVV10": [5.8, 7.1, 8.1], "optB88-vdW": [6.0, 7.3, 8.3], "RPBE": [7.7, 8.8, 9.5], "range": [1.9, 1.7, 1.4], "range_without_RPBE": [0.3, 0.3, 0.2]}}, "backward": {"rev-vdW-DF2_zero_point_change_to_the_top_eV": -0.03, "rev-vdW-DF2_prefactor_over_the_top_at_300_°C_per_s": "1.0e+13", "log10_rate_constant_per_s": {"rev-vdW-DF2": [9.7, 10.3, 10.7], "r²SCAN+rVV10": [8.8, 9.6, 10.1], "optB88-vdW": [9.8, 10.4, 10.8], "RPBE": [10.5, 11.0, 11.3], "range": [1.7, 1.4, 1.2], "range_without_RPBE": [1.0, 0.8, 0.7]}}}, "in_rev-vdW-DF2": {"apart": {"Al(N(CH3)2)(C2H5)*": "Al to 2 Al and 1 Sc; N to 1 Sc", "Al(C2H5)*": "Al to 3 Al", "N(CH3)2*": "N to 1 Al and 1 Sc"}, "along_the_path": {"before": {"eV_against_the_top_on_the_structures_mesh": -0.73, "parting_Al1–N13_Å": 1.93, "bonded": "Al to 2 Al and 1 Sc; N to 1 Sc"}, "top": {"eV_against_the_top_on_the_structures_mesh": 0.0, "parting_Al1–N13_Å": 3.23, "bonded": "Al to 3 Al and 1 Sc; N to 1 Sc"}, "after": {"eV_against_the_top_on_the_structures_mesh": -0.01, "parting_Al1–N13_Å": 3.77, "bonded": "Al to 3 Al; N to 1 Sc"}}, "at_the_top": {"bonds_to_the_slab_Å": {"Al1–Al(s)": [2.57, 2.59, 2.73], "Al1–Sc(s)": [3.33], "N13–Sc(s)": [2.05]}, "own_bonds_Å": {"Al1–C2": 1.99, "C2–C5": 1.53, "C9–N13": 1.45, "N13–C14": 1.46}, "bader_charge_e": "not given, as its basins were doubtful", "work_function_eV": {"clean": 4.43, "with_it": 4.12}, "d_band_centre_of_the_bonded_atoms_when_clean_eV": 1.95, "largest_move_of_a_slab_atom_Å": 0.48, "wavenumbers_cm-1": "2 41 51 61 81 85 121 137 143 188 197 216 233 253 273 308 481 582 595 892 913 925 978 1028 1047 1095 1121 1146 1203 1207 1360 1377 1391 1399 1403 1418 1427 1442 1445 1451 2842 2850 2880 2887 2917 2924 2945 2962 2965 2972 2986", "structure_Å": "Al1 0.00 0.00 1.72; C2 -0.36 0.05 3.67; H3 -0.59 1.10 3.93; H4 0.56 -0.21 4.21; C5 -1.52 -0.87 4.07; H6 -1.73 -0.83 5.16; H7 -2.45 -0.60 3.55; H8 -1.31 -1.93 3.83; C9 1.85 -2.87 3.10; H10 1.40 -2.40 4.01; H11 1.04 -3.35 2.54; H12 2.54 -3.67 3.46; N13 2.55 -1.89 2.29; C14 3.52 -1.18 3.11; H15 3.03 -0.64 3.95; H16 4.27 -1.88 3.55; H17 4.08 -0.43 2.51; Sc(s) 2.58 -1.52 0.28; Al(s) -0.29 -1.73 -0.18; Al(s) -1.79 1.04 -0.06; Al(s) 1.37 1.11 -0.15"}}, "doubts": ["Some of these results are doubtful; see the notes after them."], "notes_on_the_results": {"doubts": ["On a rigid slab the saddle has no imaginary mode, so its lowest one is left out of the rates."]}, "run_times": ["a search for a fragment's poses with the learned potential PET-MAD (81 atoms): 951 s on 16 vCPUs (AMD EPYC).", "a search for a step's saddles with the learned potential PET-MAD (81 atoms): 1,769 s on 16 vCPUs (AMD EPYC).", "rev-vdW-DF2 search for a saddle and its ends in our DFT code, with the learned potential PET-MAD choosing the steps, 2 runs (81 atoms): 273 to 614 s each on 16 vCPUs (AMD EPYC).", "rev-vdW-DF2 relaxation of a slab in our DFT code (64 atoms): 17 s on 16 vCPUs (AMD EPYC).", "rev-vdW-DF2 single point on a slab in our DFT code, with a search for lower electronic states, 3 runs (64 to 81 atoms): 14 to 218 s each on 16 vCPUs (AMD EPYC).", "r²SCAN+rVV10 single point on a slab in our DFT code, with a search for lower electronic states, 2 runs (64 to 81 atoms): 59 to 130 s each on 16 vCPUs (AMD EPYC).", "optB88-vdW single point on a slab in our DFT code, with a search for lower electronic states, 2 runs (64 to 81 atoms): 23 to 44 s each on 16 vCPUs (AMD EPYC).", "RPBE single point on a slab in our DFT code, with a search for lower electronic states, 2 runs (64 to 81 atoms): 12 to 38 s each on 16 vCPUs (AMD EPYC).", "searches for saddles and their ends with a learned potential, and not DFT (81 atoms): 18 s on one shared H100.", "rev-vdW-DF2 force constants of an adsorbate by finite differences in our DFT code, 3 runs (81 atoms): 414 to 585 s each on 16 vCPUs (AMD EPYC)."]}